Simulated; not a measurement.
{"formula": "CeS2I2", "space_group": "P-1", "property": "band gap", "method": {"name": "HSE06, without phonons or spin–orbit coupling, but for the values that name the coupling", "program": "dft", "known_error": "In our three tests on gaps that end in an empty f level, HSE06 without spin–orbit coupling lay 0 to 1.1 eV above the measured optical gap."}, "notes": ["HSE06's band edges were sought on its k-mesh, at points where the ground state's bands lie at or near their edges, and where its own levels pointed to a narrower gap. So a place that symmetry doesn't fix is usually taken from those bands, and is only rough.", "The change that spin–orbit coupling makes to the gap is from HSE06 made self-consistent with it.", "Coordinates of k are in the reciprocal axes of the conventional cell.", "The remaining notes are on the crystal's structure and ground state.", "r²SCAN leaves the 4f electron of trivalent Ce at the Fermi level, which can make an insulator a metal. A partly filled 4f shell has several states in r²SCAN, and a calculation can end in one that is up to 0.1 eV per atom above the lowest."], "caution": "The crystal's structure or ground state is in some doubt; see the notes after the results.", "structure": {"cell": {"a": 7.541, "b": 7.575, "c": 8.029, "alpha": 65.99, "beta": 61.47, "gamma": 60.29}, "sites": [["Ce", "2i", 0.1448, 0.1421, 0.0018], ["S", "2i", 0.1424, 0.0468, 0.7033], ["S", "2i", 0.293, 0.7849, 0.8762], ["I", "2i", 0.0421, 0.4172, 0.2621], ["I", "2i", 0.4193, 0.7927, 0.2675]], "relaxed_in": "r²SCAN+rVV10", "starting_structure": "a calculated one from the Alexandria database"}, "values": {"band_gap_eV": 1.66, "gap_type": "indirect, but nearly direct", "valence_top_at": "zone-boundary point k = (0.5, 0, 0.5)", "conduction_bottom_at": "near k = (0.6, 0.25, 0.43)", "least_direct_gap_eV": 1.68, "least_direct_gap_at": "zone-boundary point k = (0.5, 0, 0.5)", "band_gap_with_spin_orbit_eV": 1.57, "least_direct_gap_with_spin_orbit_eV": 1.6}, "ground_state": {"method": "r²SCAN+rVV10", "program": "dft", "energy_above_hull_meV_per_atom": 12, "band_gap_eV": 0.77, "band_gap_with_spin_orbit_eV": 0.7, "magnetic_order": "none"}, "notes_on_the_results": {"notes": ["At their nearest, the two edges' k-points lie 0.26 Å⁻¹ apart.", "The remaining notes are on the crystal's structure and ground state.", "Its Ce comes out tetravalent, with no moment, which is doubtful in a compound without N, O, F or Cl: in our tests Ce was trivalent in all 30 such compounds that had a gap and a measured structure, though most of their formulas ask for that. So the real crystal, if it exists, may have moments on Ce, and then a narrower gap or none, whatever the method's usual error."]}, "run_times": {"this_property": ["HSE06 single point with band energies (10 atoms, 60 k-points, bands at 7 k-points): 3.0 min on 32 vCPUs (Intel Xeon).", "HSE06 single point with band energies (10 atoms, 12 k-points, bands at 3 k-points): 49 s on 16 vCPUs (AMD EPYC).", "HSE06+SOC single point with band energies (10 atoms, 12 k-points, bands at 3 k-points): 6.5 min on 16 vCPUs (AMD EPYC).", "Together these used 3.5 vCPU-hours."]}}